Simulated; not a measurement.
{"formula": "TiCr2", "space_group": "P6_3/mmc", "property": "a first look at the mean thermal expansion and, from orthorhombic up, each axis's", "method": {"name": "quasi-harmonic phonons in a learned potential, starting from the crystal as relaxed in r²SCAN", "program": "the learned potential PET-OMat", "settings": {"potential": "PET-OMat"}, "run_in": "PET-OMat", "by_quantity": ["bulk modulus: PET-OMat, Reuss's bound at 300 K, on a structure that the potential relaxed and DFT didn't", "Grüneisen parameter: PET-OMat, quasi-harmonic to first order, on a structure that the potential relaxed and DFT didn't, at 300 K", "heat capacity: PET-OMat, quasi-harmonic to first order, at constant pressure, on a structure that the potential relaxed and DFT didn't, at 300 K", "linear thermal expansion: PET-OMat, quasi-harmonic to first order, on a structure that the potential relaxed and DFT didn't, at 300 K; a mean over directions", "mean linear thermal expansion: PET-OMat, quasi-harmonic to first order, on a structure that the potential relaxed and DFT didn't; a mean over directions"], "in_general": "The potential, not DFT, relaxes the crystal, whose phonons are calculated with it pulled and pushed. Grüneisen's relation gives the expansion, at the volume of 0 K. A potential's phonons can change erratically with strain. Which axis expands most is often wrong. The potential gives the forces and stresses. Our own scripts relax the crystal and take its compliance and force constants by finite differences, phonopy interpolates those, and the scripts sum over the modes.", "caveats": ["This first-order formula was chosen here over the full quasi-harmonic one because it matched measured expansions better, and this crystal may have been among those compared."]}, "values": {"mean_linear_thermal_expansion_at_300_K_by_a_learned_potential_in_10⁻⁶/K": 7.1, "mean_linear_thermal_expansion_from_300_to_1000_K_by_a_learned_potential_in_10⁻⁶/K": 7.7, "mean_Grüneisen_parameter_at_300_K_by_a_learned_potential": 1.46, "thermal_pressure_coefficient_at_300_K_by_a_learned_potential_in_MPa/K": 4.05, "Reuss_bulk_modulus_at_300_K_by_a_learned_potential_in_GPa": "188.7 (and 189.8 at 0 K without vibrations)", "heat_capacity_at_constant_pressure_at_300_K_by_a_learned_potential_in_J/(K·mol_of_atoms)": 22.7, "thermal_expansion_along_a_at_300_K_by_a_learned_potential_in_10⁻⁶/K": 4.3, "thermal_expansion_along_b_at_300_K_by_a_learned_potential_in_10⁻⁶/K": 4.3, "thermal_expansion_along_c_at_300_K_by_a_learned_potential_in_10⁻⁶/K": 12.7}, "structure": {"cell": {"a": 4.856, "c": 7.784}, "sites": [["Ti", "4f", "1/3", "2/3", 0.0604], ["Cr", "2a", 0, 0, 0], ["Cr", "6h", 0.8301, 0.6602, 0.25]], "relaxed_in": "r²SCAN", "starting_structure": "a measured one from the Crystallography Open Database"}, "notes_on_the_results": {"notes": ["Thermal expansion, quasi-harmonic to first order, in the learned potential PET-OMat, which learned PBE. The potential itself relaxed the crystal, to 13.39 Å³ per atom, and every value here is for that structure, which DFT didn't relax. The phonons are on a dense mesh, with the crystal pulled and pushed a little. The axes are those of its cell in P6_3/mmc, with a = 4.87 and c = 7.84 Å. The values along them are very unsure: the length of our pulls alone can part two equivalent directions by 10 × 10⁻⁶/K, as it did when hcp Zr was treated as orthorhombic. It leaves out electrons, spins, defects, melting and other changes of phase, and any anharmonicity beyond the modes' shift with strain.", "At 300 K the mean linear coefficient is 7.1 × 10⁻⁶/K: 4.3 across c and 12.7 along c. The mean coefficient is 3.3 at 100 K, 6.2 at 200 K, 7.5 at 400 K, 7.7 at 500 K, 7.8 at 700 K, 7.9 at 1000 K and 8.0 at 1300 K, and averages 7.7 from 300 to 1000 K. The modes and the stiffness are kept as at 0 K, so a real crystal's coefficient usually rises further when hot.", "At 300 K the coefficient is the mean Grüneisen parameter, 1.46, times the heat capacity, 2.78 J/(K cm³), over three times the bulk modulus, 189.2 GPa by Reuss's bound, all at the volume that zero-point motion gives at 0 K. The first two multiply to the thermal pressure coefficient, by which the pressure rises at fixed volume: 4.05 MPa/K.", "The lowest third of the modes, at 160 cm⁻¹ on average and with 72% of their kinetic energy on Cr, have a Grüneisen parameter of 1.11, and add 1.9 × 10⁻⁶/K to the mean coefficient. For the middle third (229 cm⁻¹, 58% on Cr) those are 1.39 and 2.3, and for the highest (293 cm⁻¹, 71% on Cr) 1.93 and 3.0.", "If the cell were held, the thermal pressure would grow by 3.68 across c and 4.73 along c, in MPa/K. The compliances that turn that into strain, at the volume of 0 K, are S₁₁ + S₁₂ = 3.60, S₁₃ = −1.89 and S₃₃ = 5.62 per TPa.", "Zero-point motion changes the static crystal's volume by +0.42%, and warming to 300 K by a further +0.39%. That takes the bulk modulus from the static crystal's 189.8 GPa to 188.7. The heat capacity at 300 K is 22.5 J/(K·mol of atoms) at constant volume, and 22.7 at constant pressure."], "on_the_method": {"caveats": ["The phonons are on a dense mesh, with the crystal pulled and pushed a little. The axes are those of its cell in P6_3/mmc, with a = 4.87 and c = 7.84 Å. The values along them are very unsure: the length of our pulls alone can part two equivalent directions by 10 × 10⁻⁶/K, as it did when hcp Zr was treated as orthorhombic. It leaves out electrons, spins, defects, melting and other changes of phase, and any anharmonicity beyond the modes' shift with strain."]}}, "run_times": {"this_calculation": ["The learned potential PET-OMat, relaxation (12 atoms): 8 s on 4 vCPUs (AMD EPYC).", "The learned potential PET-OMat, relaxation, and quasi-harmonic phonons in supercells (12-atom unit cell): 92 s on 4 vCPUs (AMD EPYC).", "Together these used 6.7 vCPU-minutes."]}}